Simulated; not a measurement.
{"formula": "Tm2Cu(SO4)2(TeO3)2", "space_group": "P-1", "property": "Bader charges", "method": {"name": "r²SCAN+U (U = 3 eV on Cu), with Bader's analysis of the density", "program": "our DFT code", "known_error": "In our tests on ten compounds of lanthanides with 4f in the core, our DFT code's charge on the lanthanide was 0.03 to 0.08 e higher than VASP's, and no other element's differed by more."}, "notes": ["Sites are numbered by element in the order of the structure's list, and are given only where an element's atoms differ by 0.05 e or more.", "A Bader charge is not an oxidation state: in a salt it's usually smaller, and in an alloy it also counts how the atoms share the space.", "Our own script averages the atoms' charges, and gives any maximum of the density on a bond between two like atoms of a non-metal or metalloid to those atoms.", "The values leave out spin–orbit coupling.", "The remaining notes are on the crystal's structure and ground state.", "Tm is calculated as trivalent, with its 4f electrons held in the core, so their moment and levels are left out. Its PAW file is pslibrary's, regenerated with an added f projector that was set by agreement with VASP.", "Tm's empty 4f level may really lie below the conduction band, and narrow the gap.", "VASP's runs for spin–orbit coupling didn't start from the ground state's filling of the orbitals, and with a U they may have ended in others.", "In our tests on ten oxides and oxychlorides of divalent Cu, the gap in r²SCAN with a U missed measured ones by 0.4 eV on average, and was from 1.0 too narrow to 0.4 too wide.", "The ground state's values with spin–orbit coupling are our DFT code's without it, plus the changes that VASP finds in r²SCAN+U, since our DFT code can't add it with our PAW files that hold 4f electrons in the core.", "r²SCAN+U can choose the wrong magnetic order, or give one to a crystal that really has none."], "structure": {"cell": {"a": 5.133, "b": 7.768, "c": 8.036, "alpha": 62.62, "beta": 73.96, "gamma": 85.04}, "sites": [["Tm", "2i", 0.0671, 0.2513, 0.5206], ["Cu", "1a", 0, 0, 0], ["Te", "2i", 0.4924, 0.7252, 0.1562], ["S", "2i", 0.2574, 0.748, 0.7482], ["O", "2i", 0.1431, 0.7453, 0.9372], ["O", "2i", 0.1444, 0.5856, 0.7369], ["O", "2i", 0.1771, 0.9242, 0.5907], ["O", "2i", 0.2487, 0.5577, 0.3915], ["O", "2i", 0.2505, 0.9271, 0.1609], ["O", "2i", 0.2723, 0.1889, 0.7504], ["O", "2i", 0.4451, 0.2616, 0.2891]], "relaxed_in": "r²SCAN+U (U = 3 eV on Cu)", "starting_structure": "a measured one from the Crystallography Open Database"}, "values": {"mean_charges_e": {"Tm": 2.32, "Cu": 1.27, "Te": 2.43, "S": 4.09, "O": -1.35}, "charges_of_unlike_sites_e": {"O1": -1.42, "O2": -1.42, "O3": -1.44, "O4": -1.28, "O5": -1.24, "O6": -1.25, "O7": -1.44}, "mean_basin_volumes_Å3": {"Tm": 12.1, "Cu": 8.8, "Te": 17.7, "S": 3.5, "O": 14.1}}, "ground_state": {"method": "r²SCAN+U", "program": "our DFT code", "energy_above_hull_meV_per_atom": 0, "magnetic_order_without_4f_moments": "antiferromagnetic"}, "run_times": {"this_property": ["Our DFT code, r²SCAN+U single point with Bader charges (42 atoms, 96 k-points, spin-polarised): 2.5 min on 16 vCPUs (AMD EPYC)."]}}